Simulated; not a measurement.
{"series": "recombinative desorption, as the reaction changes (crystal: Si₀.₇₅Ge₀.₂₅; face: (001)-2×1; cover of the other sites: H; site: neighbouring atoms of two dimers in one row; strain: that of growth on Si)", "what_changes": "the reaction", "about": "These values are gathered from the members' own records, and the series may have further members that aren't given here. A pair of members is compared in the methods that have both. The methods disagree on it if two put it in opposite orders, each by more than any stated margin, and it's otherwise too close to tell if one is within that margin. Signs are counted likewise. A percentage is null where the mean size is within the margin. Agreement between methods doesn't show that they're right.", "quantities": [{"quantity": "the reaction energy, in eV", "methods_and_checks": ["Plane-wave PAW DFT on slabs in the DFT code, with no zero-point terms. A learned potential proposed the structures, r²SCAN+rVV10 converged them, and any other method is a single point on those. This sort of step missed our check against measurements. Against 6 measured barriers to the desorption of H₂ from Si, Ge and diamond, and of HCl and HBr from Ge, with zero-point terms added and the lowest of our mechanisms for each, r²SCAN+rVV10 was off by 0.33 eV on average (15% of their mean size), and too high in 4. On the same structures the error was 0.34 eV (15%) in HSE06-D3(BJ), 0.43 eV (19%) in rev-vdW-DF2, 0.49 eV (21%) in RPBE. Of 8 differences over 0.3 eV between those cases, r²SCAN+rVV10 had the right sign in 8, and was off by 0.63 eV (39%) on average. Most of the references rest on desorption peaks with an assumed prefactor, and are uncertain by about 15%. The largest misses, on diamond, are each for one mechanism. RPBE has no dispersion term, so can put a state that dispersion binds, as it does a large adsorbed molecule, far too high. The methods' agreement is therefore also counted without it."], "members": [{"member": "Cl* + H* → HCl(g), at neighbouring atoms of two dimers in one row (Si–Cl and Si–H)", "r²SCAN+rVV10": 3.2, "HSE06-D3(BJ)": 3.2, "rev-vdW-DF2": 3.13, "RPBE": 2.78, "ωB97M-V": 3.56}, {"member": "H* + H* → H₂(g), at neighbouring atoms of two dimers in one row (Si–H and Si–H)", "r²SCAN+rVV10": 2.34, "HSE06-D3(BJ)": 2.37, "rev-vdW-DF2": 2.27, "RPBE": 2.12, "ωB97M-V": 2.75}], "agreement": {"margin": 0.03, "all methods but RPBE": {"on_each_member's_sign": {"agree": 2, "disagree": 0}, "on_each_pair's_order": {"agree": 1, "disagree": 0}}, "all methods": {"on_each_member's_sign": {"agree": 2, "disagree": 0}, "on_each_pair's_order": {"agree": 1, "disagree": 0}}, "HSE06-D3(BJ) against r²SCAN+rVV10": {"on_each_member's_sign": {"agree": 2, "disagree": 0}, "on_each_pair's_order": {"agree": 1, "disagree": 0}, "mean_difference": 0.015, "mean_absolute_difference_as_percent_of_the_mean_size": 0.5, "mean_absolute_difference_in_changes_between_members_as_percent_of_their_mean_size": 3.5}, "rev-vdW-DF2 against r²SCAN+rVV10": {"on_each_member's_sign": {"agree": 2, "disagree": 0}, "on_each_pair's_order": {"agree": 1, "disagree": 0}, "mean_difference": -0.07, "mean_absolute_difference_as_percent_of_the_mean_size": 2.5, "mean_absolute_difference_in_changes_between_members_as_percent_of_their_mean_size": 0.0}, "ωB97M-V against r²SCAN+rVV10": {"on_each_member's_sign": {"agree": 2, "disagree": 0}, "on_each_pair's_order": {"agree": 1, "disagree": 0}, "mean_difference": 0.385, "mean_absolute_difference_as_percent_of_the_mean_size": 13.9, "mean_absolute_difference_in_changes_between_members_as_percent_of_their_mean_size": 5.8}, "RPBE against r²SCAN+rVV10": {"on_each_member's_sign": {"agree": 2, "disagree": 0}, "on_each_pair's_order": {"agree": 1, "disagree": 0}, "mean_difference": -0.32, "mean_absolute_difference_as_percent_of_the_mean_size": 11.6, "mean_absolute_difference_in_changes_between_members_as_percent_of_their_mean_size": 23.3}}}]}